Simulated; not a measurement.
{"formula": "NaInGe2O6", "space_group": "C2/c", "property": "band gap", "method": {"name": "HSE06, without phonons or spin–orbit coupling, but for the values that name the coupling", "program": "dft"}, "notes": ["Coordinates of k are in the reciprocal axes of the conventional cell."], "values": {"band_gap_eV": 4.37, "gap_type": "indirect", "valence_top_at": "zone-boundary point k = (1, 0, 0)", "conduction_bottom_at": "Γ", "least_direct_gap_eV": 4.58, "least_direct_gap_at": "Γ", "band_gap_with_spin_orbit_eV": 4.37}, "structure": {"cell": {"a": 10.258, "b": 9.156, "c": 5.605, "beta": 107.2}, "sites": [["Na", "4e", 0, 0.1956, 0.25], ["In", "4e", 0, 0.6006, 0.25], ["Ge", "8f", 0.2089, 0.091, 0.7539], ["O", "8f", 0.1124, 0.4169, 0.1435], ["O", "8f", 0.1403, 0.0206, 0.9856], ["O", "8f", 0.1426, 0.2613, 0.6645]], "relaxed_in": "r²SCAN", "starting_structure": "a measured one from the Crystallography Open Database"}, "ground_state": {"method": "r²SCAN", "program": "dft", "energy_above_hull_meV_per_atom": 0, "band_gap_eV": 3.28, "magnetic_order": "none"}, "notes_on_the_results": {"notes": ["Spin–orbit coupling doesn't change the gap in r²SCAN on this structure, and so is taken not to change HSE06's."], "on_the_method": {"known_error": "In our tests on crystals other than halides to which it gave 4 to 6 eV, HSE06 missed 14 measured band gaps by 0.4 eV on average, nearly always too narrow, and 28 edges of absorption by as much, either way."}}, "run_times": {"this_property": ["HSE06 single point with band energies (20 atoms, 24 k-points, bands at 3 k-points): 23 s on 16 vCPUs (AMD EPYC).", "r²SCAN+SOC single point with band energies (20 atoms, 36 k-points, with a search for the band edges over many further k-points): 16 s on 16 vCPUs (AMD EPYC).", "Together these used 10 vCPU-minutes.", "Of these, the runs added for a study of the band edges with spin–orbit coupling (methods run: r²SCAN+SOC) used 4.3 vCPU-minutes.", "A calculation may also rest on runs that weren't added for it."]}}